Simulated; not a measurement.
{"material": "β-Al₀.₂₅In₀.₂₅Ga₁.₅O₃/β-Ga₂O₃ on β-Al₀.₅Ga₁.₅O₃(−201)", "family": "junctions of β-Ga₂O₃'s alloys", "design": {"substrate": "beta-Al0.5Ga1.5O3", "face": "-201", "first": "beta-Al0.25In0.25Ga1.5O3", "second": "beta-Ga2O3"}, "junction": "β-Al₀.₂₅In₀.₂₅Ga₁.₅O₃/β-Ga₂O₃ on β-Al₀.₅Ga₁.₅O₃(−201)", "structure": "β-gallia", "substrate": "β-Al₀.₅Ga₁.₅O₃", "face": "(−201)", "method": {"program": "dft", "version": "0.2.0 for most permittivities and relaxations of superlattices", "settings": "PAW at 520 eV. Each layer is relaxed in r²SCAN as a strained bulk crystal. Its band edges are those of a dielectric-dependent hybrid, which is PBE0 with its share of exact exchange set once to the inverse of the layer's electronic permittivity in r²SCAN. r²SCAN adds the shifts from a finer k-mesh and from spin–orbit coupling. The potentials at the atoms of an r²SCAN superlattice line up the two layers, whose middles are held while the interfaces relax, and the barriers are the mean of its two interfaces'."}, "check_against_measurements": {"summary": "The barrier for electrons was compared with 10 measured junctions of β-(Al,Ga)₂O₃ on β-Ga₂O₃ (Bhuiyan et al., 2020, 2021 and 2023; Wakabayashi et al., 2018), each a valence offset from photoemission plus measured gaps, with up to 52% Al, which was rounded to eighths. Its mean error was 0.07 eV in a value and 0.12 eV in a change between two junctions, but nine of the ten come from one laboratory and are uncertain by 0.15 to 0.2 eV, and four are on (100), which isn't offered here since its calculated value depends by up to 0.2 eV on where the alloy's cell is cut. The barrier for holes, on which the type of alignment rests, failed its check, and the face's effect, alloys with In or more Al, other substrates and the gaps are unchecked.", "properties": {"barrier for electrons": {"bar": "met", "least_change_taken_as_resolved": "0.2 eV"}}, "failed": {"barrier for holes": "an error in a change of 0.133 eV, against a bar of 0.06 and 0.125 for predicting no change"}}, "warnings": "An alloy is one small ordered cell, the interfaces are undoped, and the atoms don't vibrate. Whether a layer could be grown, or would relax its strain, separate or take another structure, is untested.", "definitions": "The barrier for electrons is the second layer's conduction edge less the first's, and that for holes is the first's valence edge less the second's. Of the four methods, the last is the result, and the only one that the check against measurements speaks of. The substrate only sets the lattice in the plane. Strain is positive under tension, against a lattice that in an alloy is interpolated linearly between calculated ones.", "barriers_from_the_first_layer_into_the_second_eV": {"r²SCAN": {"electrons": -0.081, "holes": 0.15}, "HSE06": {"electrons": -0.052, "holes": 0.151}, "dielectric-dependent hybrid": {"electrons": -0.07, "holes": 0.118}, "that hybrid with spin–orbit coupling": {"electrons": -0.07, "holes": 0.118}}, "calculated_alignment": "between straddling and staggered, as one barrier is under 0.1 eV", "layers": [{"material": "β-Al₀.₂₅In₀.₂₅Ga₁.₅O₃", "is_an_ordered_model_of_an_alloy": true, "strains_along_the_cell_vectors_in_the_plane_percent": [-2.2, -2.05], "principal_strains_in_the_plane_percent": [-2.2, -2.05], "strain_along_the_growth_percent": 1.85, "mean_bonds_A": {"In–O": 2.125, "Al–O": 1.936, "Ga–O": 1.992, "Ga–O in tetrahedra": 1.838}, "electronic_permittivity_r2scan": 3.69, "share_of_exact_exchange": 0.271, "orbitals_of_the_edges_r2scan": {"valence": {"O 2p": 0.981, "Ga 4p": 0.006, "Ga 3d": 0.006}, "conduction": {"O 2s": 0.306, "O 2p": 0.039, "In 5s": 0.121, "Al 3s": 0.036, "Ga 4s": 0.477, "Ga 4p": 0.018}}, "gap_eV": {"r²SCAN": 3.034, "HSE06": 4.168, "dielectric-dependent hybrid": 5.115, "that hybrid with spin–orbit coupling": 5.115}, "structure_before_relaxing_A": {"symbols": ["O", "O", "O", "O", "O", "O", "O", "O", "O", "O", "O", "O", "In", "Al", "Ga", "Ga", "Ga", "Ga", "Ga", "Ga"], "cell": [[14.598322, 0.0, 0.0], [0.0, 3.007, 0.0], [3.492951, 0.0, 4.772063]], "positions": [[3.28348, 0.0, 1.035538], [10.582641, 1.5035, 1.035538], [12.958048, 0.0, 1.049854], [5.658887, 1.5035, 1.049854], [8.1664, 0.0, 1.264597], [15.465561, 1.5035, 1.264597], [9.924873, 0.0, 3.507466], [2.625712, 1.5035, 3.507466], [5.133225, 0.0, 3.722209], [12.432386, 1.5035, 3.722209], [14.807793, 0.0, 3.736525], [7.508632, 1.5035, 3.736525], [4.984387, 0.0, 0.028632], [12.283548, 1.5035, 0.028632], [13.106885, 0.0, 4.74343], [5.807724, 1.5035, 4.74343], [14.629259, 0.0, 1.837244], [7.330098, 1.5035, 1.837244], [3.462014, 0.0, 2.934819], [10.761175, 1.5035, 2.934819]]}, "structure_after_relaxing_A": {"symbols": ["O", "O", "O", "O", "O", "O", "O", "O", "O", "O", "O", "O", "In", "Al", "Ga", "Ga", "Ga", "Ga", "Ga", "Ga"], "cell": [[14.598322, 0.0, 0.0], [0.0, 3.007, 0.0], [3.412162, 0.0, 4.797897]], "positions": [[3.120455, 0.0, 1.09496], [10.644973, 1.5035, 0.961153], [12.889489, 0.0, 0.997253], [5.69747, 1.5035, 1.265976], [8.224488, 0.0, 1.238975], [15.34532, 1.5035, 1.316221], [10.029636, 0.0, 3.408619], [2.49129, 1.5035, 3.581324], [4.94873, 0.0, 3.808503], [12.480116, 1.5035, 3.688188], [14.803382, 0.0, 3.767895], [7.35272, 1.5035, 3.725737], [5.029129, 0.0, 0.015992], [12.29126, 1.5035, -0.020525], [13.084424, 0.0, 4.758728], [5.582962, 1.5035, 4.822995], [14.493935, 0.0, 1.908306], [7.388786, 1.5035, 1.883605], [3.324679, 0.0, 2.951821], [10.881594, 1.5035, 2.803248]]}}, {"material": "β-Ga₂O₃", "is_an_ordered_model_of_an_alloy": false, "strains_along_the_cell_vectors_in_the_plane_percent": [-0.94, -1.05], "principal_strains_in_the_plane_percent": [-1.05, -0.94], "strain_along_the_growth_percent": 0.78, "mean_bonds_A": {"Ga–O": 1.989, "Ga–O in tetrahedra": 1.839}, "electronic_permittivity_r2scan": 3.75, "share_of_exact_exchange": 0.266, "orbitals_of_the_edges_r2scan": {"valence": {"O 2p": 0.987, "Ga 3d": 0.007}, "conduction": {"O 2s": 0.321, "O 2p": 0.009, "Ga 4s": 0.655, "Ga 4p": 0.015}}, "gap_eV": {"r²SCAN": 3.104, "HSE06": 4.267, "dielectric-dependent hybrid": 5.163, "that hybrid with spin–orbit coupling": 5.163}, "structure_before_relaxing_A": {"symbols": ["O", "O", "O", "O", "O", "O", "O", "O", "O", "O", "O", "O", "Ga", "Ga", "Ga", "Ga", "Ga", "Ga", "Ga", "Ga"], "cell": [[14.598322, 0.0, 0.0], [0.0, 3.007, 0.0], [3.447268, 0.0, 4.718969]], "positions": [[3.273567, 0.0, 1.024016], [10.572728, 1.5035, 1.024016], [12.947998, 0.0, 1.038173], [5.648837, 1.5035, 1.038173], [8.154294, 0.0, 1.250527], [15.453455, 1.5035, 1.250527], [9.891296, 0.0, 3.468442], [2.592135, 1.5035, 3.468442], [5.097592, 0.0, 3.680796], [12.396753, 1.5035, 3.680796], [14.772023, 0.0, 3.694953], [7.472862, 1.5035, 3.694953], [4.984113, 0.0, 0.028314], [12.283274, 1.5035, 0.028314], [13.061476, 0.0, 4.690655], [5.762315, 1.5035, 4.690655], [14.611671, 0.0, 1.816803], [7.31251, 1.5035, 1.816803], [3.433919, 0.0, 2.902166], [10.73308, 1.5035, 2.902166]]}, "structure_after_relaxing_A": {"symbols": ["O", "O", "O", "O", "O", "O", "O", "O", "O", "O", "O", "O", "Ga", "Ga", "Ga", "Ga", "Ga", "Ga", "Ga", "Ga"], "cell": [[14.598322, 0.0, 0.0], [0.0, 3.007, 0.0], [3.398147, 0.0, 4.727238]], "positions": [[3.260179, 0.0, 1.021296], [10.55934, 1.5035, 1.021296], [12.935562, -0.0, 1.048458], [5.636401, 1.5035, 1.048458], [8.139055, -0.0, 1.249343], [15.438216, 1.5035, 1.249343], [9.857414, 0.0, 3.477895], [2.558253, 1.5035, 3.477895], [5.060907, 0.0, 3.67878], [12.360068, 1.5035, 3.67878], [14.73629, 0.0, 3.705942], [7.437129, 1.5035, 3.705942], [4.998189, 0.0, 0.011187], [12.29735, 1.5035, 0.011187], [12.99828, 0.0, 4.716051], [5.699119, 1.5035, 4.716051], [14.580977, 0.0, 1.84871], [7.281816, 1.5035, 1.84871], [3.415491, -0.0, 2.878528], [10.714652, 1.5035, 2.878528]]}}], "superlattice": {"thicknesses_A": {"β-Al₀.₂₅In₀.₂₅Ga₁.₅O₃": 14.4, "β-Ga₂O₃": 14.2}, "atoms_held": [1, 4, 7, 10, 13, 16, 19, 22, 25, 28, 31, 34, 37, 40, 43, 46, 49, 52, 55, 58, 61, 64, 67, 70, 73, 76, 79, 82, 85, 88, 91, 94, 97, 100, 103, 106, 109, 112, 115, 118], "structure_before_relaxing_A": {"symbols": ["O", "O", "O", "O", "O", "O", "O", "O", "O", "O", "O", "O", "O", "O", "O", "O", "O", "O", "O", "O", "O", "O", "O", "O", "O", "O", "O", "O", "O", "O", "O", "O", "O", "O", "O", "O", "In", "In", "In", "Al", "Al", "Al", "Ga", "Ga", "Ga", "Ga", "Ga", "Ga", "Ga", "Ga", "Ga", "Ga", "Ga", "Ga", "Ga", "Ga", "Ga", "Ga", "Ga", "Ga", "O", "O", "O", "O", "O", "O", "O", "O", "O", "O", "O", "O", "O", "O", "O", "O", "O", "O", "O", "O", "O", "O", "O", "O", "O", "O", "O", "O", "O", "O", "O", "O", "O", "O", "O", "O", "Ga", "Ga", "Ga", "Ga", "Ga", "Ga", "Ga", "Ga", "Ga", "Ga", "Ga", "Ga", "Ga", "Ga", "Ga", "Ga", "Ga", "Ga", "Ga", "Ga", "Ga", "Ga", "Ga", "Ga"], "cell": [[14.598322, 0.0, 0.0], [0.0, 3.007, 0.0], [5.832605, 0.0, 28.575405]], "positions": [[3.120455, 0.0, 1.09496], [6.532617, 0.0, 5.892857], [9.944779, 0.0, 10.690754], [10.644973, 1.5035, 0.961153], [14.057135, 1.5035, 5.75905], [2.870975, 1.5035, 10.556947], [12.889489, 0.0, 0.997253], [1.703329, 0.0, 5.79515], [5.115491, 0.0, 10.593047], [5.69747, 1.5035, 1.265976], [9.109632, 1.5035, 6.063873], [12.521794, 1.5035, 10.86177], [8.224488, 0.0, 1.238975], [11.63665, 0.0, 6.036872], [15.048812, 0.0, 10.834769], [0.746998, 1.5035, 1.316221], [4.15916, 1.5035, 6.114118], [7.571322, 1.5035, 10.912015], [10.029636, 0.0, 3.408619], [13.441798, 0.0, 8.206516], [16.85396, 0.0, 13.004413], [2.49129, 1.5035, 3.581324], [5.903452, 1.5035, 8.379221], [9.315614, 1.5035, 13.177118], [4.94873, 0.0, 3.808503], [8.360892, 0.0, 8.6064], [11.773054, 0.0, 13.404297], [12.480116, 1.5035, 3.688188], [15.892278, 1.5035, 8.486085], [4.706118, 1.5035, 13.283982], [14.803382, 0.0, 3.767895], [3.617222, 0.0, 8.565792], [7.029384, 0.0, 13.363689], [7.35272, 1.5035, 3.725737], [10.764882, 1.5035, 8.523634], [14.177044, 1.5035, 13.321531], [5.029129, 0.0, 0.015992], [8.441291, 0.0, 4.813889], [11.853453, 0.0, 9.611786], [18.123865, 1.5035, 28.55488], [1.1051, 1.5035, 4.777372], [4.517262, 1.5035, 9.575269], [13.084424, 0.0, 4.758728], [16.496586, 0.0, 9.556625], [5.310426, 0.0, 14.354522], [5.582962, 1.5035, 4.822995], [8.995124, 1.5035, 9.620892], [12.407286, 1.5035, 14.418789], [14.493935, 0.0, 1.908306], [3.307775, 0.0, 6.706203], [6.719937, 0.0, 11.5041], [7.388786, 1.5035, 1.883605], [10.800948, 1.5035, 6.681502], [14.21311, 1.5035, 11.479399], [3.324679, 0.0, 2.951821], [6.736841, 0.0, 7.749718], [10.149003, 0.0, 12.547615], [10.881594, 1.5035, 2.803248], [14.293756, 1.5035, 7.601145], [3.107596, 1.5035, 12.399042], [13.496665, 0.0, 15.414987], [16.894812, 0.0, 20.142225], [5.694637, 0.0, 24.869463], [6.197504, 1.5035, 15.414987], [9.595651, 1.5035, 20.142225], [12.993798, 1.5035, 24.869463], [8.573726, 0.0, 15.442149], [11.971873, 0.0, 20.169387], [15.37002, 0.0, 24.896625], [15.872887, 1.5035, 15.442149], [4.672712, 1.5035, 20.169387], [8.070859, 1.5035, 24.896625], [3.777219, 0.0, 15.643034], [7.175366, 0.0, 20.370272], [10.573513, 0.0, 25.09751], [11.07638, 1.5035, 15.643034], [14.474527, 1.5035, 20.370272], [17.872674, 1.5035, 25.09751], [5.495578, 0.0, 17.871586], [8.893725, 0.0, 22.598824], [12.291872, 0.0, 27.326062], [12.794739, 1.5035, 17.871586], [16.192886, 1.5035, 22.598824], [19.591033, 1.5035, 27.326062], [15.297393, 0.0, 18.072471], [18.69554, 0.0, 22.799709], [7.495365, 0.0, 27.526947], [7.998232, 1.5035, 18.072471], [11.396379, 1.5035, 22.799709], [14.794526, 1.5035, 27.526947], [10.374454, 0.0, 18.099633], [13.772601, 0.0, 22.826871], [17.170748, 0.0, 27.554109], [17.673615, 1.5035, 18.099633], [6.47344, 1.5035, 22.826871], [9.871587, 1.5035, 27.554109], [15.234675, 0.0, 14.404878], [4.0345, 0.0, 19.132116], [7.432647, 0.0, 23.859354], [7.935514, 1.5035, 14.404878], [11.333661, 1.5035, 19.132116], [14.731808, 1.5035, 23.859354], [8.636444, 0.0, 19.109742], [12.034591, 0.0, 23.83698], [15.432738, 0.0, 28.564218], [15.935605, 1.5035, 19.109742], [19.333752, 1.5035, 23.83698], [8.133577, 1.5035, 28.564218], [10.219141, 0.0, 16.242401], [13.617288, 0.0, 20.969639], [17.015435, 0.0, 25.696877], [17.518302, 1.5035, 16.242401], [6.318127, 1.5035, 20.969639], [9.716274, 1.5035, 25.696877], [13.651977, 0.0, 17.272219], [17.050124, 0.0, 21.999457], [5.849949, 0.0, 26.726695], [6.352816, 1.5035, 17.272219], [9.750963, 1.5035, 21.999457], [13.14911, 1.5035, 26.726695]]}, "structure_after_relaxing_A": {"symbols": ["O", "O", "O", "O", "O", "O", "O", "O", "O", "O", "O", "O", "O", "O", "O", "O", "O", "O", "O", "O", "O", "O", "O", "O", "O", "O", "O", "O", "O", "O", "O", "O", "O", "O", "O", "O", "In", "In", "In", "Al", "Al", "Al", "Ga", "Ga", "Ga", "Ga", "Ga", "Ga", "Ga", "Ga", "Ga", "Ga", "Ga", "Ga", "Ga", "Ga", "Ga", "Ga", "Ga", "Ga", "O", "O", "O", "O", "O", "O", "O", "O", "O", "O", "O", "O", "O", "O", "O", "O", "O", "O", "O", "O", "O", "O", "O", "O", "O", "O", "O", "O", "O", "O", "O", "O", "O", "O", "O", "O", "Ga", "Ga", "Ga", "Ga", "Ga", "Ga", "Ga", "Ga", "Ga", "Ga", "Ga", "Ga", "Ga", "Ga", "Ga", "Ga", "Ga", "Ga", "Ga", "Ga", "Ga", "Ga", "Ga", "Ga"], "cell": [[14.598322, 0.0, 0.0], [0.0, 3.007, 0.0], [5.832605, 0.0, 28.575405]], "positions": [[3.115957, -0.0, 1.115895], [6.532617, 0.0, 5.892857], [9.956847, 0.0, 10.678127], [10.672905, 1.5035, 0.977607], [14.057135, 1.5035, 5.75905], [2.85794, 1.5035, 10.593051], [12.917395, 0.0, 1.002043], [1.703329, 0.0, 5.79515], [5.121459, 0.0, 10.574649], [5.686765, 1.5035, 1.272093], [9.109632, 1.5035, 6.063873], [12.541017, 1.5035, 10.87517], [8.237879, -0.0, 1.269823], [11.63665, 0.0, 6.036872], [15.041671, 0.0, 10.82173], [0.752184, 1.5035, 1.31615], [4.15916, 1.5035, 6.114118], [7.580236, 1.5035, 10.920099], [10.041009, -0.0, 3.423567], [13.441798, 0.0, 8.206516], [16.695512, -0.0, 13.06992], [2.490371, 1.5035, 3.585456], [5.903452, 1.5035, 8.379221], [9.370799, 1.5035, 13.14559], [4.955204, 0.0, 3.81441], [8.360892, 0.0, 8.6064], [11.855581, 0.0, 13.35569], [12.493773, 1.5035, 3.689094], [15.892278, 1.5035, 8.486085], [4.593087, 1.5035, 13.301419], [14.809235, 0.0, 3.773334], [3.617222, 0.0, 8.565792], [6.939893, -0.0, 13.352022], [7.351187, 1.5035, 3.729995], [10.764882, 1.5035, 8.523634], [14.301792, 1.5035, 13.358946], [5.007142, -0.0, 0.022618], [8.441291, 0.0, 4.813889], [11.866105, 0.0, 9.618046], [18.153283, 1.5035, 28.573214], [1.1051, 1.5035, 4.777372], [4.515693, 1.5035, 9.589538], [13.086062, -0.0, 4.767765], [16.496586, 0.0, 9.556625], [5.225147, -0.0, 14.359174], [5.589151, 1.5035, 4.831513], [8.995124, 1.5035, 9.620892], [12.520331, 1.5035, 14.355603], [14.509247, 0.0, 1.923705], [3.307775, 0.0, 6.706203], [6.71366, 0.0, 11.486906], [7.380526, 1.5035, 1.886913], [10.800948, 1.5035, 6.681502], [14.23654, 1.5035, 11.506961], [3.332391, -0.0, 2.97048], [6.736841, 0.0, 7.749718], [10.209227, 0.0, 12.527581], [10.888322, 1.5035, 2.821313], [14.293756, 1.5035, 7.601145], [2.966386, 1.5035, 12.463325], [13.502871, 0.0, 15.391547], [16.894812, 0.0, 20.142225], [5.680887, -0.0, 24.881202], [6.174892, 1.5035, 15.402349], [9.595651, 1.5035, 20.142225], [13.007695, 1.5035, 24.835118], [8.549858, -0.0, 15.433741], [11.971873, 0.0, 20.169387], [15.36197, -0.0, 24.914761], [15.89177, 1.5035, 15.416704], [4.672712, 1.5035, 20.169387], [8.053043, 1.5035, 24.881639], [3.772125, 0.0, 15.621417], [7.175366, 0.0, 20.370272], [10.582518, -0.0, 25.113848], [11.072094, 1.5035, 15.649858], [14.474527, 1.5035, 20.370272], [17.860879, 1.5035, 25.088618], [5.488606, -0.0, 17.86373], [8.893725, 0.0, 22.598824], [12.462615, 0.0, 27.26461], [12.797839, 1.5035, 17.868917], [16.192886, 1.5035, 22.598824], [19.532106, 1.5035, 27.35428], [15.291145, 0.0, 18.063275], [18.69554, 0.0, 22.799709], [7.402714, -0.0, 27.583871], [7.987718, 1.5035, 18.071883], [11.396379, 1.5035, 22.799709], [14.914186, 1.5035, 27.515481], [10.368973, -0.0, 18.09558], [13.772601, 0.0, 22.826871], [17.259311, 0.0, 27.565852], [17.671293, 1.5035, 18.094362], [6.47344, 1.5035, 22.826871], [9.733798, 1.5035, 27.513837], [15.252157, 0.0, 14.385232], [4.0345, 0.0, 19.132116], [7.41986, -0.0, 23.850719], [7.909364, 1.5035, 14.385656], [11.333661, 1.5035, 19.132116], [14.73666, 1.5035, 23.842516], [8.635923, 0.0, 19.101235], [12.034591, 0.0, 23.83698], [15.522394, 0.0, 28.565141], [15.928925, 1.5035, 19.098791], [19.333752, 1.5035, 23.83698], [8.017418, 1.5035, 28.625446], [10.202864, -0.0, 16.228399], [13.617288, 0.0, 20.969639], [17.018285, -0.0, 25.714334], [17.525642, 1.5035, 16.235764], [6.318127, 1.5035, 20.969639], [9.693014, 1.5035, 25.664789], [13.643523, 0.0, 17.251012], [17.050124, 0.0, 21.999457], [5.785907, -0.0, 26.745387], [6.347198, 1.5035, 17.257954], [9.750963, 1.5035, 21.999457], [13.301632, 1.5035, 26.662255]]}}, "run_times": ["r²SCAN relaxation of a strained layer in the DFT code, 2 runs (20 atoms): 33 to 78 s each on 16 vCPUs (AMD EPYC, Intel Xeon).", "r²SCAN bands and permittivity of a strained layer in the DFT code, 2 runs (20 atoms): 75 to 136 s each on 16 vCPUs (AMD EPYC, Intel Xeon).", "r²SCAN, HSE06, dielectric-dependent hybrid and spin–orbit levels of a strained layer in the DFT code, 2 runs (20 atoms): 53 to 82 s each on 16 vCPUs (AMD EPYC, Intel Xeon).", "r²SCAN relaxation of the superlattice (120 atoms): 124 s on 16 vCPUs (AMD EPYC)."]}